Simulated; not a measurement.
{"formula": "Sr2Fe2Ge2C", "space_group": "C2/m", "property": "altermagnetism and spin splitting", "method": {"name": "r²SCAN", "program": "dft", "known_error": "Its classing of a given order agreed with a second analysis for all 137 antiferromagnets in our tests, so it is as sure as the calculated order and structure."}, "notes": ["The remaining notes are on the crystal's structure and ground state.", "r²SCAN puts the magnetic metals Cr, Fe and Co too low in energy beside many of their compounds, so one that has been made can seem unstable, most of all where that element is among its competing phases.", "r²SCAN can give a metal moments that are too large, or that the real one lacks, and can choose the wrong order."], "structure": {"cell": {"a": 11.362, "b": 4.176, "c": 7.376, "beta": 127.9}, "sites": [["Sr", "4i", 0.4419, 0, 0.6988], ["Fe", "4i", 0.1844, 0, 0.0801], ["Ge", "4i", 0.188, 0, 0.7553], ["C", "2a", 0, 0, 0]], "relaxed_in": "r²SCAN", "starting_structure": "a calculated one from the Alexandria database"}, "values": {"is_altermagnet": false, "largest_spin_moment_within_a_sphere_μB": 1.94}, "ground_state": {"method": "r²SCAN", "program": "dft", "energy_above_hull_meV_per_atom": 149, "magnetic_order": "antiferromagnetic"}, "notes_on_the_results": {"notes": ["In the calculated order, spins are opposed in all of the Fe–Fe pairs at 3.18 Å and in all at 3.59 Å. The real crystal's pattern can be another.", "It isn't an altermagnet, since an inversion takes one spin's atoms to the other's, which makes the two spins' bands the same at every k-point. None of the orders that were searched is one."]}}